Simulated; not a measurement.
{"formula": "Zn5Se4S", "space_group": "R3m", "property": "point defect", "of": {"defect": "S on Se's site", "site": ["Se", "3a", 0, 0, 0.9495]}, "method": {"name": "r²SCAN supercell at one k-point, searched from several starting structures in PBEsol, corrected for its size, and set against HSE06's band edges", "program": "VASP 6.6.1, with our DFT code for the band edges and the permittivity, and pydefect 0.10.1 for the correction", "known_error": "This sort of defect wasn't checked systematically, but donors' levels deeper than 0.1 eV were 0.4 eV from measured ones on average, and anion vacancies' 0.6 eV; formation energies were 0.5 eV off for Schottky and Frenkel pairs, nearly all in halides, and a like calculation of neutral oxygen vacancies was 0.8 eV off."}, "notes": ["An electron that might trap itself beside it wasn't sought. Only the nearest neighbours are listed, so longer bonds may be left out. HSE06 often makes so wide a gap too narrow, by a few tenths of an eV or, in the widest, by over 2 eV, so levels may lie further from one edge or both than is given, and one just inside the true gap may be missed. The edges' error also passes into the formation energies of charged states, and of those with a shallow or localised carrier.", "The remaining notes are on the crystal's structure and ground state.", "The gap in r²SCAN is typically 20 to 30% too narrow, by our tests."], "caution": "Some of these results are doubtful; see the notes after them.", "structure": {"cell": {"a": 3.967, "c": 48.6}, "sites": [["Zn", "3a", 0, 0, 0], ["Zn", "3a", 0, 0, 0.1978], ["Zn", "3a", 0, 0, 0.3956], ["Zn", "3a", 0, 0, 0.5988], ["Zn", "3a", 0, 0, 0.7968], ["Se", "3a", 0, 0, 0.1474], ["Se", "3a", 0, 0, 0.5484], ["Se", "3a", 0, 0, 0.7464], ["Se", "3a", 0, 0, 0.9495], ["S", "3a", 0, 0, 0.3476]], "relaxed_in": "r²SCAN", "starting_structure": "a calculated one from the Materials Project"}, "values": {"host_band_gap_eV": 2.45, "stable_charges": [0], "transition_levels": [], "formation_energy_with_fermi_level_at_valence_band_top_eV": {"0": 0.08}, "formation_energy_with_fermi_level_in_mid_gap_eV": 0.08, "growth_for_these_energies": {"favours_the_defect": "most", "chemical_potentials_from_elements_at_0_K_eV": {"S": -1.96, "Se": -1.7}, "in_equilibrium_with": ["the phases into which the crystal would decompose, in its place", "solid ZnS from the Materials Project"]}}, "ground_state": {"method": "r²SCAN", "program": "our DFT code", "energy_above_hull_meV_per_atom": 8, "magnetic_order": "none"}, "repeats": [{"of": "the study of a defect", "report": ["With r²SCAN, our DFT code recomputed the charge states that are stable or nearly so, on VASP's structures, with its own PAW files and elemental energies. The conditions of growth, the permittivity and HSE06's shift of the band edges weren't recomputed. Our DFT code's orbitals weren't examined, so VASP's runs decide which states count, and which of them move with a band edge. VASP's values are in brackets. Counting from the valence-band top, it has no level in the gap. The defect's formation energy in mid-gap is 0.02 eV (0.08 eV).", "VASP finds no donor level, and the states that our DFT code repeated give none. VASP finds no acceptor level, and the states that our DFT code repeated give none."], "run_times": {"this_calculation": ["Our DFT code, r²SCAN single point, 2 runs (70 atoms, 1 k-point): 48 to 58 s each on 4 vCPUs (AMD EPYC).", "Our DFT code, r²SCAN single point with band energies (10 atoms, 100 k-points, bands at 26 k-points): 17 s on 4 vCPUs (AMD EPYC).", "Together these used 8.2 vCPU-minutes."]}}], "notes_on_the_results": {"notes": ["Charges from +2 to −2 were calculated, in a supercell of 70 atoms whose images lie 10.5 Å apart. There, at one mean-value k-point, away from Γ, VASP relaxed 17 defect structures with PBEsol, and then, with r²SCAN, the best at each charge that the defect held. A relaxation stops, often at its first step in the second functional, once it is predicted to gain under 4 meV more in the first or 8 meV in the second, and that gain is counted. One that runs out of steps may have up to 50 meV left. The size correction (after Kumagai and Oba) uses a static permittivity of 9.3 to 9.4 by axis. Of three sites it is on the one that is lowest at a charge of 0, by 0.00 and 0.00 eV in PBEsol. Its other charges were started only there, and on another site its levels may differ. Of the four sites that Se has, only three were calculated.", "Aligned by the mean electrostatic potential, HSE06's valence-band top lies 0.34 eV below r²SCAN's, and its conduction-band bottom 0.22 eV above r²SCAN's, whose gap is 1.89 eV with the supercell's settings. Unless it is said below, a deep level stays put while those edges move, so its depth changes by that edge's shift.", "The defect is neutral at every Fermi level, with no level in the gap.", "At a charge of 0, it has 4 Zn at 2.35 Å, where Se had 4 Zn at 2.44 Å.", "These energies put the crystal 8 meV per atom above its competing phases of other formulas, which is within the functional's error, so it is taken as level with them, which narrows the chemical potentials' range or fixes them.", "With the Fermi level at the valence-band top, the formation energy is 1.55 eV at a charge of +2, 3.69 eV at −1 and 7.55 eV at −2. By these runs those charges are never stable, and in a larger cell the defect may not keep them."]}, "run_times": {"this_property": ["Our DFT code, r²SCAN single point (10 atoms, 49 k-points): 9 s on 4 vCPUs (AMD EPYC).", "Our DFT code, HSE06 single point (10 atoms, 49 k-points): 25 s on 16 vCPUs (AMD EPYC).", "Our DFT code, r²SCAN single point with band energies (10 atoms, 100 k-points, bands at 4 k-points): 13 s on 4 vCPUs (AMD EPYC).", "Our DFT code, r²SCAN DFPT Γ-point phonons, permittivity and Born charges with their ground state (10 atoms, 100 k-points, further k-points of its own for the field's response): 76 s on 16 vCPUs (AMD EPYC).", "pydefect, finite-size charge corrections, 16 runs: 2 s each on 4 vCPUs (AMD EPYC), summing to 32 s.", "Its runs, timed or not, include those on the perfect crystal, and any on an element, but not those behind its hull of competing phases."]}}